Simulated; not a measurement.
{"formula": "La3AsPO", "space_group": "P2_1/m", "property": "electric field gradients and quadrupole couplings", "method": {"name": "r²SCAN+rVV10", "program": "dft", "known_error": "These runs use the DFT code's usual PAW data, as the ground state did."}, "notes": ["The gradients are for atoms at rest. Vzz is the tensor's principal value of largest size. A coupling is the size of eQVzz/h, for the isotope's tabulated quadrupole moment Q (Stone, IAEA, INDC(NDS)-0833, 2021). A site's number counts its element's sites in the structure's order."], "caution": "Some of these results are doubtful; see the notes after them.", "values": {"sites": {"La1": {"Vzz_1e21_V_per_m2": 16.0, "asymmetry": 0.08, "isotope": "139La", "quadrupole_coupling_size_MHz": 79.8, "highest_NQR_line_MHz": 17.1}, "La2": {"Vzz_1e21_V_per_m2": 11.9, "asymmetry": 0.54, "isotope": "139La", "quadrupole_coupling_size_MHz": 59.4, "highest_NQR_line_MHz": 12.4}, "La3": {"Vzz_1e21_V_per_m2": -4.31, "asymmetry": 0.22, "isotope": "139La", "quadrupole_coupling_size_MHz": 21.5, "highest_NQR_line_MHz": 4.58}, "As": {"Vzz_1e21_V_per_m2": 4.06, "asymmetry": 0.08, "Vzz_axis": "at 86° to its shortest bond (to La)", "isotope": "75As", "quadrupole_coupling_size_MHz": 30.6, "highest_NQR_line_MHz": 15.3}, "P": {"Vzz_1e21_V_per_m2": 1.21, "asymmetry": 0.68}, "O": {"Vzz_1e21_V_per_m2": -0.28, "asymmetry": 0.52, "isotope": "17O", "quadrupole_coupling_size_MHz": 0.171, "highest_NQR_line_MHz": 0.049}}}, "structure": {"cell": {"a": 8.72, "b": 4.177, "c": 9.095, "beta": 100.53}, "sites": [["La", "2e", 0.0856, 0.25, 0.3307], ["La", "2e", 0.3207, 0.25, 0.9869], ["La", "2e", 0.6058, 0.25, 0.3538], ["As", "2e", 0.666, 0.25, 0.7151], ["P", "2e", 0.1546, 0.25, 0.6583], ["O", "2e", 0.5886, 0.25, 0.0894]], "relaxed_in": "r²SCAN+rVV10", "starting_structure": "a calculated one from the Alexandria database"}, "ground_state": {"method": "r²SCAN+rVV10", "program": "dft", "energy_above_hull_meV_per_atom": 33, "magnetic_order": "ferromagnetic", "kind_of_order_is_decided_in_this_method": false}, "notes_on_the_results": {"notes": ["By Löwdin's projections in the DFT code, As's p orbital along the axis of Vzz holds 1.35 electrons, and the two across it 1.34 each on average. These counts move charge from anions to cations, so they compare only between sites with like neighbours, and to about 0.03 electron. In our tests an imbalance of under 0.2 electron followed the gradient poorly.", "At La1, La2, La3, P and O, a coarser mesh of k-points may change the gradient by up to a quarter, or by 0.04 × 10²¹ V/m² where it is small.", "The remaining notes are on the crystal's structure and ground state.", "The magnetic order is undecided, since no order with opposed spins was tried. DFT often gives a metal weak moments that the real one lacks, so this one's may not be real."]}, "run_times": {"this_property": ["r²SCAN+rVV10 single point with electric field gradients (12 atoms, 576 k-points, spin-polarised): 2.5 min on 16 vCPUs (Intel Xeon).", "r²SCAN+rVV10 single point with electric field gradients on a coarser k-mesh as a check (12 atoms, 300 k-points, spin-polarised): 2.2 min on 16 vCPUs (Intel Xeon).", "r²SCAN+rVV10 single point (12 atoms, 300 k-points, spin-polarised): 2.0 min on 16 vCPUs (AMD EPYC).", "Together these used 1.8 vCPU-hours."]}}